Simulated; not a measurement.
{"formula": "La2MgPd3Zn4", "space_group": "P-4m2", "property": "orbital make-up of the electronic states", "method": {"name": "r²SCAN, with Löwdin's projections of the states", "program": "our DFT code", "known_error": "In our tests on 61 crystals, our DFT code and VASP agreed within 0.05 eV on a centre and 1 point on a share nine times in ten, but another choice of orbitals often changes a share by 10 to 60% of itself, and typically moves a centre by 0.1 eV, or by 0.3 for an early metal's d and 0.7 for a metal's p."}, "notes": ["Our DFT code projects the states on free atoms' orbitals, made orthogonal by Löwdin's method, and our own script averages over energy, so counts and shares are approximate.", "A shell's centre is the mean energy of the middle 80% of its filled states, over all its element's atoms, and its marks are the means around their 10% and 90% points. Its count includes its share of the bonds, so a formally empty shell has one too.", "In our tests against measurement (in arXiv:1505.05245 and arXiv:2007.11150), r²SCAN put the d states of Zn and Cd 1.6 to 3.2 eV too high.", "Energies are from the Fermi level, and states are counted down to −12 eV, or −17 for La 5d and Zn 3d. A shell may have gaps between its marks, so its centre is a mean and needn't be a level. Weight in a distant band can pull a mark far out, and the centre too.", "Densities of states are of both spins, and are converged to about 5%, except beside narrow peaks and in dips. Those at the Fermi level are averaged over about 0.1 eV, so beside a steep edge they take in its tail.", "The d shell of La is wide enough to take in part of the neighbours' states, so its weight in the filled states and at the Fermi level can be too high.", "The f shell of La is empty in the free atom, so its count is mixed in from other states, and its weight in the filled states and at the Fermi level depends much on the projection."], "caution": "Some of these results are doubtful; see the notes after them.", "values": {"filled_shells": {"La 5d": {"electrons_per_atom": 2.4, "centre_eV": -2.23, "lower_mark_eV": -5.5, "upper_mark_eV": -0.3}, "La 4f": {"electrons_per_atom": 0.2, "centre_eV": -1.81, "lower_mark_eV": -4.6, "upper_mark_eV": -0.2}, "Pd 4d": {"electrons_per_atom": 9.5, "centre_eV": -3.25, "lower_mark_eV": -4.5, "upper_mark_eV": -2.2}, "Zn 3d": {"electrons_per_atom": 10.0, "centre_eV": -7.39, "lower_mark_eV": -7.6, "upper_mark_eV": -7.2}}, "states_at_the_fermi_level_per_eV_per_atom": 0.49, "mean_states_per_eV_per_atom_in_ranges_from_the_fermi_level": {"−1.5 to 0 eV": 0.43, "−0.3 to 0 eV": 0.48, "0 to 0.3 eV": 0.56, "0 to 1.5 eV": 0.64}, "shares_at_the_fermi_level_percent": {"La 5d": 39, "Pd 4d": 9, "La 4f": 5, "Zn 3d": 1, "the rest": 47}, "states_at_the_fermi_level_per_eV_per_atom_of_its_element": {"La 5d": 0.97, "La 4f": 0.11, "Pd 4d": 0.14, "Zn 3d": 0.007}}, "structure": {"cell": {"a": 4.115, "c": 11.742}, "sites": [["La", "2g", 0, 0.5, 0.265], ["Mg", "1a", 0, 0, 0], ["Pd", "1b", 0.5, 0.5, 0], ["Pd", "2g", 0, 0.5, 0.6342], ["Zn", "1c", 0.5, 0.5, 0.5], ["Zn", "1d", 0, 0, 0.5], ["Zn", "2g", 0, 0.5, 0.8565]], "relaxed_in": "r²SCAN", "starting_structure": "a calculated one from the Alexandria database"}, "ground_state": {"method": "r²SCAN", "program": "our DFT code", "energy_above_hull_meV_per_atom": 54, "magnetic_order": "none"}, "notes_on_the_results": {"notes": ["Within 1.5 eV of the Fermi level the density of states, per eV and atom and averaged over about 0.1 eV, is highest (0.78) at +0.80 eV. It stays above half of that from −0.93 to +1.48 eV. Within 1.5 eV of the Fermi level it is lowest (0.32) at −1.05 eV.", "The rest of the states lies in shells that aren't named, such as most elements' outer s, or in no orbital, as between the atoms. At the Fermi level it is so large that the named shells are a poor description. Most metals' empty p shells aren't projected on, so their neighbours' counts and shares take in part of that weight."]}, "run_times": {"this_property": ["Our DFT code, r²SCAN single point with density of states (10 atoms, 243 k-points, 1,536-point k-mesh for the density of states): 33 s on 16 vCPUs (AMD EPYC)."]}}